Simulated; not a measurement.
{"formula": "YMgAg", "space_group": "P-62m", "property": "phonon-limited electrical resistivity", "method": {"name": "Harmonic phonons and their coupling to the electrons by linear response in r²SCAN, without spin–orbit coupling, and then the Boltzmann equation, whose result our own script scales to the converged plasma energy", "program": "dft", "known_error": "In our tests it gave 0.35 to 1.6 times the measured resistivities of 37 compounds, and typically 0.85 times."}, "notes": ["The mesh of phonons stands for a supercell 12 Å wide. The electrons' smearing of 0.4 eV, with which the phonons were calculated, can hide a weak charge-density wave. For the sums over the Fermi surface, the phonons and their coupling were interpolated onto a much denser mesh.", "The resistivity that is given without an axis is the inverse of the conductivity's mean over directions, the mean free path is a mean too, and the plasma energy a root mean square.", "In our tests on 20 superconductors, λ in r²SCAN was typically 1.5 times the value inferred from experiment."], "values": {"resistivity_300K_microohm_cm": 35, "resistivity_by_axis_300K_microohm_cm": {"a": 46, "c": 23}, "resistivity_rise_300K_percent_per_K": 0.35, "resistivity_77K_microohm_cm": 6.6, "resistivity_of_8nm_wire_along_best_of_three_axes_300K_microohm_cm": 28, "current_weighted_mean_free_path_300K_nm": 5.3, "drude_lifetime_300K_fs": 9.6, "electronic_thermal_conductivity_by_wiedemann_franz_300K_W_per_m_K": 21, "plasma_energy_eV": 3.8, "plasma_energy_by_axis_eV": {"a": 3.3, "c": 4.8}, "root_mean_square_fermi_speed_1e6_m_per_s": 0.4, "states_of_both_spins_at_fermi_level_per_eV_per_atom": 0.81, "electron_phonon_coupling_lambda": 0.41, "transport_electron_phonon_coupling": 0.44, "phonon_energy_below_which_half_of_the_transport_coupling_lies_meV": 12, "phonon_energy_below_which_half_of_the_resistivity_at_77K_lies_meV": 10}, "structure": {"cell": {"a": 7.633, "c": 4.187}, "sites": [["Y", "3f", 0.4136, 0, 0], ["Mg", "3g", 0.7563, 0, 0.5], ["Ag", "1a", 0, 0, 0], ["Ag", "2d", "1/3", "2/3", 0.5]], "relaxed_in": "r²SCAN", "starting_structure": "a measured one from the Crystallography Open Database"}, "ground_state": {"method": "r²SCAN", "program": "dft", "energy_above_hull_meV_per_atom": 0, "magnetic_order": "none"}, "notes_on_the_results": {"notes": ["The values aren't for the structure given, but for the one to which it relaxes again in r²SCAN, where its volume is the same and its cell's proportions change by 3%.", "In μΩ cm, the resistivity is 1207 times the transport coupling, λ_tr, over the square of the plasma energy in eV, times 0.97 for how fully 300 K excites the phonons, and times 0.98 for the rest: the current favours the states that scatter least, and the bands change within kT of the Fermi level. The rise with temperature and the value at 77 K are by Ziman's formula, which at 77 K lay 10 to 80% above the full Boltzmann equation in our tests.", "The wire is a square one along c, the best of three directions at right angles, whose walls scatter every electron diffusely. Wires in other directions may differ: in our two tests on cubic metals, they gave up to 7% more in NiAl, and about twice as much in ReO₃.", "The mean free path isn't scaled to the converged plasma energy, and its convergence with the mesh for the Fermi surface wasn't checked. With an eighth of the points on the mesh for the Fermi surface, the resistivity comes out 3% higher, and changes by up to 4% along single directions, and the wire's differs by 9%. The full mesh's density of states is within 3% of the converged one. The phonons' own mesh wasn't refined. At q = (0, 0, 0.5) and q = (0.5, 0, 0.5) in the reciprocal axes of the cell that is given, where a distortion would double the primitive cell, the phonons are merely interpolated, so an instability there could be missed."]}, "run_times": {"this_property": ["r²SCAN single point, 2 runs (9 atoms): 8 s (54 k-points) and 20 s (588 k-points) on 4 vCPUs (AMD EPYC).", "r²SCAN relaxation (9 atoms, 225 k-points, 5 steps): 18 s on 4 vCPUs (AMD EPYC).", "r²SCAN DFPT electron–phonon coupling with its ground state, Boltzmann resistivity and Eliashberg equations (9 atoms, 324 k-points, 12-point q-mesh, 6,144-point fine k- and q-mesh): 50 min on 60 vCPUs (AMD EPYC).", "Together these used 50 vCPU-hours."]}}